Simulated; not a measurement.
{"formula": "MoNi2Ir", "space_group": "Pnma", "property": "Mössbauer parameters", "of": {"nucleus": "193Ir"}, "method": {"name": "r²SCAN", "program": "dft", "known_error": "These runs use's own PAW data, which differ from the ground state's."}, "notes": ["Spin–orbit coupling is left out, which can move the gradients at and beside Ir. In our tests it moved some heavy elements' by next to nothing, and Bi's in Bi₂Se₃ by over half."], "values": {"sites": {"Ir": {"isomer_shift_mm_per_s": 1.27, "quadrupole_splitting_mm_per_s": -0.9, "Vzz_1e21_V_per_m2": -5.41, "asymmetry": 0.69, "Vzz_axis": "along its bonds to Mo and Ni"}}}, "structure": {"cell": {"a": 9.198, "b": 4.22, "c": 5.193}, "sites": [["Mo", "4c", 0.0787, 0.25, 0.2502], ["Ni", "4c", 0.0834, 0.25, 0.7404], ["Ni", "4c", 0.3369, 0.25, 0.0058], ["Ir", "4c", 0.3315, 0.25, 0.5017]], "relaxed_in": "r²SCAN", "starting_structure": "a calculated one from the Alexandria database"}, "ground_state": {"method": "r²SCAN", "program": "dft", "energy_above_hull_meV_per_atom": 0, "magnetic_order": "none"}, "notes_on_the_results": {"notes": ["The parameters are for atoms at rest. Velocities are for the γ ray of 73 keV. The splitting has the sign of eQVzz, for the ground level's tabulated quadrupole moment Q of +751 mb (Stone, IAEA, INDC(NDS)-0833, 2021).", "By Löwdin's projections in the DFT code, Ir's d orbitals hold 7.96 electrons, and dxy + dx²−y² − (dxz + dyz)/2 − dz² is −0.03, with z along the axis of Vzz. These counts move charge from anions to cations, so they compare only between sites with like neighbours, and to about 0.03 electron. A positive imbalance makes Vzz more positive, but uneven p orbitals, which aren't counted, often outweigh it.", "The isomer shift is against Ir metal, from the density at the nucleus by a straight line that is fitted to the measured shifts of 7 sites. So few sites make the known error itself unsure, and five of them are complex ions, which we calculated in salts of our own choice."]}, "run_times": {"this_property": ["r²SCAN single point with electric field gradients (16 atoms, 900 k-points): 2.7 min on 4 vCPUs (Intel Xeon).", "r²SCAN single point with electric field gradients on a coarser k-mesh as a check (16 atoms, 432 k-points): 87 s on 4 vCPUs (Intel Xeon).", "r²SCAN single point (16 atoms, 432 k-points): 24 s on 16 vCPUs (AMD EPYC).", "Together these used 23 vCPU-minutes."]}}